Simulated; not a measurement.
{"formula": "RbVO2(IO3)2", "space_group": "P-1", "property": "effective masses", "method": {"name": "r²SCAN without spin–orbit coupling or phonons, as the bare bands' conductivity masses, averaged over each edge's carriers at 300 K", "program": "The DFT code and BoltzTraP2 26.3.1"}, "notes": ["A carrier's mass is the harmonic mean over directions.", "The distance to the next band is the least at one k-point, among the states within 0.1 eV of the edge.", "Values are capped at 50 mₑ. A heavier mass is only rough, and the interpolation's noise can make it far too light.", "Coordinates of k are in the reciprocal axes of the conventional cell.", "The remaining notes are on the crystal's structure and ground state.", "In a chromate or an alkali metal's vanadate, the gap in r²SCAN can be too wide, as four were by 15 to 23% in our tests."], "caution": "Some of these results are doubtful; see the notes after them.", "values": {"electron_mass_mₑ": 6.6, "electron_masses_by_direction_mₑ": {"at 6° from a": 2.5, "at 10° from b": 28, "at 6° from the normal to the ab plane": "over 50"}, "electron_density_of_states_mass_mₑ": 7.6, "effective_density_of_conduction_states_at_300_K_per_cm3": 5.3e+20, "conduction_bottom_at": "zone-boundary point k = (0, 0.5, 0.5)", "distance_to_the_next_conduction_band_eV": 0.02, "hole_mass_mₑ": 15, "hole_masses_by_direction_mₑ": {"at 8° from [1−10]": 7.4, "at 17° from [110]": 20, "at 5° from the normal to the ab plane": "over 50"}, "hole_density_of_states_mass_mₑ": 15, "effective_density_of_valence_states_at_300_K_per_cm3": 1.5e+21, "valence_top_at": "near k = (0.24, −0.2, 0.13)", "distance_to_the_next_valence_band_eV": 0.03}, "structure": {"cell": {"a": 5.257, "b": 8.072, "c": 9.783, "alpha": 71.81, "beta": 91.01, "gamma": 88.88}, "sites": [["Rb", "2i", 0.2375, 0.3059, 0.4163], ["V", "2i", 0.2641, 0.8658, 0.8025], ["I", "2i", 0.1781, 0.3523, 0.9413], ["I", "2i", 0.2439, 0.8685, 0.2673], ["O", "2i", 0.0131, 0.0289, 0.6595], ["O", "2i", 0.0688, 0.1745, 0.1006], ["O", "2i", 0.1279, 0.5369, 0.1133], ["O", "2i", 0.1774, 0.2353, 0.8097], ["O", "2i", 0.2782, 0.6718, 0.4137], ["O", "2i", 0.304, 0.684, 0.7661], ["O", "2i", 0.424, 0.85, 0.9509], ["O", "2i", 0.5016, 0.0103, 0.671]], "relaxed_in": "r²SCAN", "starting_structure": "a measured one from the Crystallography Open Database"}, "ground_state": {"method": "r²SCAN", "program": "dft", "energy_above_hull_meV_per_atom": 0, "magnetic_order": "none"}, "notes_on_the_results": {"notes": ["Electrons, whose edge lies at the zone-boundary point k = (0, 0.5, 0.5): 2.45 mₑ at 6° from a, 27.5 at 10° from b and 88 at 6° from the normal to the ab plane, with a harmonic mean of 6.59. Their density-of-states mass, with all bands and valleys, is 7.62 mₑ. At the edge's own wavevector, the next band lies 0.20 eV higher. Among the states within 0.1 eV of the edge, that vertical distance falls to about 0.02 eV.", "Holes, whose edge lies at a point near k = (0.24, −0.2, 0.13): 7.37 mₑ at 8° from [1−10], 20.0 at 17° from [110] and 81 at 5° from the normal to the ab plane, with a harmonic mean of 15.1. Their density-of-states mass, with all bands and valleys, is 15.3 mₑ. At the edge's own wavevector, the next band lies 0.28 eV lower. Among the states within 0.1 eV of the edge, that vertical distance falls to about 0.03 eV.", "HSE06 puts the conduction bottom at Γ, so the electrons' masses may differ from these."], "on_the_method": {"known_error": "We have no test on bands as narrow as its electrons' and holes', whose masses depend strongly on the functional, and whose real carriers often hop as small polarons."}}, "run_times": {"this_property": ["r²SCAN single point with band energies, 5 runs (24 atoms, 30 k-points): from 17 s (bands at 71 k-points) to 53 s (bands at 320 k-points) on 16 vCPUs (AMD EPYC), summing to 2.8 min.", "r²SCAN single point with band energies (24 atoms, 30 k-points, bands at 1 k-point): 29 s on 4 vCPUs (AMD EPYC).", "BoltzTraP2, band interpolation and Boltzmann transport (24 atoms, 8 bands, 596 irreducible k-points): 6 s on 4 vCPUs (Intel Xeon).", "Together these used 47 vCPU-minutes."]}}